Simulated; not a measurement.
{"formula": "AcRuTlH6", "space_group": "P3m1", "property": "orbital make-up of the electronic states", "method": {"name": "r²SCAN, with Löwdin's projections of the states", "program": "our DFT code", "known_error": "In our tests on 61 crystals, our DFT code and VASP agreed within 0.05 eV on a centre and 1 point on a share nine times in ten, but another choice of orbitals often changes a share by 10 to 60% of itself, and typically moves a centre by 0.1 eV, or by 0.3 for an early metal's d and 0.7 for a metal's p."}, "notes": ["Our DFT code projects the states on free atoms' orbitals, made orthogonal by Löwdin's method, and our own script averages over energy, so counts and shares are approximate.", "A shell's centre is the mean energy of the middle 80% of its filled states, over all its element's atoms, and its marks are the means around their 10% and 90% points. Its count includes its share of the bonds, so a formally empty shell has one too.", "Energies are from the valence-band top, and states are counted down to −12 eV, or −17 for Ac 6d, Tl 6s and Tl 6p. A shell may have gaps between its marks, so its centre is a mean and needn't be a level. Weight in a distant band can pull a mark far out, and the centre too.", "The shares of the highest filled and the lowest empty state are means over any states that are degenerate with them. Those within 0.3 eV can differ, since a flatter band nearby can outweigh that state.", "The rest of the states lies in shells that aren't named, such as most elements' outer s, or in no orbital, as between the atoms. Most metals' empty p shells aren't projected on, so their neighbours' counts and shares take in part of that weight.", "The d shell of Ac is wide enough to take in part of the neighbours' states, so its weight in the filled states can be too high.", "The f shell of Ac is empty in the free atom, so its count is mixed in from other states, and its weight in the filled states depends much on the projection.", "r²SCAN puts the empty f levels of Ac too low, so their share of the lowest empty states can be too high.", "These states are calculated without spin–orbit coupling, which would split Tl 6p.", "The remaining notes are on the crystal's structure and ground state.", "The gap in r²SCAN is typically 20 to 30% too narrow, by our tests."], "values": {"filled_shells": {"Ac 6d": {"electrons_per_atom": 1.9, "centre_eV": -3.71, "lower_mark_eV": -6.5, "upper_mark_eV": -1.0}, "Ac 5f": {"electrons_per_atom": 0.5, "centre_eV": -2.97, "lower_mark_eV": -5.7, "upper_mark_eV": -0.6}, "Ru 4d": {"electrons_per_atom": 7.4, "centre_eV": -1.95, "lower_mark_eV": -5.1, "upper_mark_eV": -0.5}, "Tl 6s": {"electrons_per_atom": 1.6, "centre_eV": -4.79, "lower_mark_eV": -7.6, "upper_mark_eV": -0.6}, "Tl 6p": {"electrons_per_atom": 1.2, "centre_eV": -3.58, "lower_mark_eV": -9.0, "upper_mark_eV": -0.9}, "H 1s": {"electrons_per_atom": 1.1, "centre_eV": -3.93, "lower_mark_eV": -6.4, "upper_mark_eV": -1.8}}, "shares_within_0.3_eV_of_the_valence_band_top_percent": {"Ru 4d": 49, "H 1s": 16, "Tl 6s": 14, "Tl 6p": 8, "Ac 6d": 7, "Ac 5f": 5, "the rest": 2}, "shares_within_0.3_eV_of_the_conduction_band_bottom_percent": {"Ru 4d": 32, "Ac 6d": 24, "Tl 6p": 17, "H 1s": 12, "Tl 6s": 6, "Ac 5f": 5, "the rest": 5}, "shares_of_the_highest_filled_state_percent": {"Ru 4d": 40, "Tl 6s": 16, "H 1s": 14, "Tl 6p": 14, "Ac 6d": 9, "Ac 5f": 6, "the rest": 1}, "shares_of_the_lowest_empty_state_percent": {"Ru 4d": 41, "Ac 6d": 24, "Tl 6p": 13, "H 1s": 9, "Ac 5f": 4, "Tl 6s": 4, "the rest": 5}}, "structure": {"cell": {"a": 5.054, "c": 4.745}, "sites": [["Ac", "1a", 0, 0, 0], ["Ru", "1b", "1/3", "2/3", 0.3208], ["Tl", "1c", "2/3", "1/3", 0.5859], ["H", "3d", 0.1643, 0.8357, 0.5084], ["H", "3d", 0.488, 0.512, 0.1082]], "relaxed_in": "r²SCAN", "starting_structure": "a calculated one from the Alexandria database"}, "ground_state": {"method": "r²SCAN", "program": "our DFT code", "energy_above_hull_meV_per_atom": 0, "magnetic_order": "none"}, "run_times": {"this_property": ["Our DFT code, r²SCAN single point with density of states (9 atoms, 6×6×6 k-mesh, 2,028-point k-mesh for the density of states): 17 s on 16 vCPUs (Intel Xeon)."]}}